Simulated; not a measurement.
{"formula": "SrCa2Pd7Pt2", "space_group": "R-3m", "property": "plasma frequency and Fermi velocity", "method": {"name": "r²SCAN", "program": "The DFT code and BoltzTraP2 26.3.1", "known_error": "In our tests on 28 metals, its plasma frequencies missed the measured ones by 13% in the median and were mostly too high, most of all in the magnets Fe and FeSn, at 1.7 and 2.6 times the measured."}, "notes": ["BoltzTraP2 interpolated the bands from 1794 irreducible k-points. The sums over the Fermi surface are at 300 K, without spin–orbit coupling. The plasma frequency is Drude's, unscreened. All electrons are taken to have one mean free path λ, which isn't calculated. Correlations that make electrons heavier are left out."], "values": {"plasma_frequency_eV": 2.98, "rms_fermi_velocity_1e5_m_per_s": 2.77, "resistivity_times_mean_free_path_1e-16_ohm_m2": 18.3, "lowest_plasma_frequency_eV": 2.79, "highest_plasma_frequency_eV": 3.06, "resistivity_times_mean_free_path_along_best_axis_1e-16_ohm_m2": 17.3, "resistivity_times_mean_free_path_along_worst_axis_1e-16_ohm_m2": 20.8}, "structure": {"cell": {"a": 5.432, "c": 26.276}, "sites": [["Sr", "3a", 0, 0, 0], ["Ca", "6c", 0, 0, 0.1404], ["Pd", "3b", 0, 0, 0.5], ["Pd", "18h", 0.1652, 0.8348, 0.2491], ["Pt", "6c", 0, 0, 0.3327]], "relaxed_in": "r²SCAN", "starting_structure": "a calculated one from the Open Quantum Materials Database"}, "ground_state": {"method": "r²SCAN", "program": "dft", "energy_above_hull_meV_per_atom": 76, "magnetic_order": "none"}, "notes_on_the_results": {"notes": ["The plasma frequency is 3.06 eV in the ab plane and 2.79 along c, with a root mean square of 2.98. On their own k-mesh, these sums have 0.82 states per eV and atom at the Fermi level.", "The resistivity times λ is 17.3 × 10⁻¹⁶ Ω m² in the ab plane and 20.8 along c, with a harmonic mean of 18.3."]}, "run_times": {"this_property": ["r²SCAN single point with band energies (12 atoms, 196 k-points, bands at 48 k-points): 29 s on 4 vCPUs (Intel Xeon).", "r²SCAN single point with band energies, 10 runs (12 atoms, 196 k-points): from 11 s (bands at 98 k-points) to 61 s (bands at 598 k-points) on 16 vCPUs, summing to 4.6 min.", "BoltzTraP2, band interpolation and Boltzmann transport, 5 runs (12 atoms): from 5 s (8 bands, 290 irreducible k-points) to 27 s (8 bands, 1,794 irreducible k-points) on 4 vCPUs, summing to 55 s.", "Together these used 79 vCPU-minutes."]}}